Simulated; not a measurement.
{"material": "amorphous Si₂₈Ge₁₀Te₆₂", "family": "selector and phase-change alloys", "design": {"base": "Te", "second": "Si", "second_percent": 28, "third": "Ge", "third_percent": 10, "fourth": null, "fourth_percent": 0}, "nominal_atomic_percent": {"Ge": 10.0, "Si": 28.0, "Te": 62.0}, "method": "One cell of this glass, which learned potentials quenched from the melt and DFT then relaxed. One cell's values scatter about the glass's. The melts were cooled under a load, which was chosen to bring six trial glasses near their measured densities. So fast a quench leaves more disorder than a real glass has, and the composition may really crystallise or unmix. VASP then calculated the cells in r²SCAN+rVV10 at one k-point, without spin. A cell counts as relaxed if no force is over 0.15 eV/Å. A learned potential proposes how the ions follow a strain or a field, and directions in which it slides are pinned. That can leave one cell's modulus a fifth too high. The moduli are Voigt's averages, an upper bound. Neighbours are counted within 0.4 Å of the sum of their covalent radii but not across four-membered rings, and their means are over the atoms. The mean bond length averages each kind of bond's median. The formation energy is from the elements' crystals and molecules, whose runs had their own cutoff and k-meshes, with no correction. The electrons' responses are plain r²SCAN's. The spectrum is of independent electrons on a finer mesh, with the empty bands raised by HSE06's shift. Tauc's line is fitted where α is 100,000 to 400,000 per cm. The index is at 1550 nm, from that spectrum alone. The index leaves out the defects' absorption, below the Tauc gap or under 0.25 eV in r²SCAN. A nearly gapless cell's index can be a fifth from the others'.", "check_against_measurements": {"summary": "Against measurements on chalcogenide films and glasses, this method's mean error, and its root-mean-square error in a change, were: density 3% low and 4% (32 cases, and 1 with no value); Young's modulus 14% low and 20% (32 cases); index 7% high and 11% (18 cases); dielectric constant κ 4% high and 24% (8 cases, and 2 with no value); Tauc gap 22% low and 29% (27 cases). Over amorphous materials of all sorts, they were 1% high and 2% for 50 bond lengths, and 1% high and 13% for 53 coordination numbers. Between like materials the Tauc gap did no better than predicting no change. There were too few cases to judge dielectric constant κ. No formation energy or thermal conductivity was compared.", "properties": {"density": {"bar": "met", "least_change_taken_as_resolved": "10%"}, "Young's modulus": {"bar": "missed, with an error in a change of 20%, against a bar of 13% and 44% for predicting no change", "least_change_taken_as_resolved": "22%"}, "refractive index": {"bar": "missed, with an error in a change of 11%, against a bar of 3.5% and 22% for predicting no change", "least_change_taken_as_resolved": "13%"}, "mean bond length": {"bar": "missed, with an error in a change of 2.7% among films, against a bar of 2% and 22% for predicting no change", "least_change_taken_as_resolved": "4%"}, "mean coordination number": {"bar": "missed, with an error in a change of 13% (15% among films), against a bar of 10% and 69% for predicting no change", "least_change_taken_as_resolved": "17%"}}, "failed": {"Tauc gap, between like materials": "an error in a change of 29%, against a bar of 9% and 24% for predicting no change"}}, "atoms_in_the_cell": {"Ge": 10, "Si": 28, "Te": 62}, "density_g_per_cm3": 4.574, "youngs_modulus_gpa": 21.315, "mean_coordination": 2.76, "mean_bond_length_angstrom": 2.563, "formation_energy_ev_per_atom": 0.035, "static_dielectric_constant": 12.909, "refractive_index": 3.342, "tauc_gap_ev": 1.007, "bulk_modulus_gpa": 16.864, "shear_modulus_gpa": 8.266, "electronic_dielectric_constant": 9.723, "hse06_gap_between_levels_at_gamma_ev": 0.741, "failures": [], "structure_from_the_learned_potential": {"cubic_cell_side_angstrom": 15.049, "positions_angstrom": {"Ge": [[6.098, 4.808, 5.234], [9.057, 5.804, 1.817], [11.872, 13.533, 9.039], [5.794, 10.872, 12.31], [7.41, 2.161, 2.618], [5.174, 7.95, 10.016], [7.949, 7.722, 5.2], [12.652, 13.906, 13.233], [11.181, 6.465, 10.452], [10.222, 10.495, 5.249]], "Si": [[14.463, 6.552, 1.396], [14.54, 5.526, 5.295], [5.356, 2.059, 7.884], [6.059, 3.719, 14.716], [12.532, 10.851, 11.697], [2.623, 6.743, 3.952], [4.316, 14.967, 8.032], [1.483, 12.899, 5.893], [10.902, 14.235, 4.746], [7.742, 14.816, 6.545], [4.788, 14.973, 12.023], [14.173, 7.651, 6.243], [14.174, 13.054, 6.225], [2.398, 9.05, 7.202], [2.726, 11.676, 0.272], [3.74, 9.861, 12.982], [6.175, 13.217, 12.838], [13.467, 1.807, 5.674], [12.872, 7.614, 13.701], [9.305, 13.661, 3.153], [3.917, 13.706, 0.536], [14.607, 1.853, 13.854], [9.035, 1.872, 0.893], [2.325, 12.372, 3.693], [9.32, 11.237, 12.321], [2.16, 8.863, 4.884], [5.348, 4.004, 11.047], [13.25, 3.077, 10.959]], "Te": [[3.186, 14.321, 10.197], [3.006, 7.987, 11.481], [0.738, 11.638, 1.842], [14.416, 5.593, 14.072], [0.061, 1.339, 3.999], [10.613, 7.721, 4.541], [0.885, 2.999, 0.474], [10.512, 10.418, 10.225], [13.386, 4.014, 6.94], [4.032, 4.045, 13.195], [9.762, 4.101, 10.368], [11.506, 2.227, 9.346], [1.967, 11.651, 12.936], [4.684, 2.607, 5.418], [14.75, 9.411, 4.478], [0.482, 7.878, 8.347], [13.865, 12.952, 11.071], [6.297, 10.307, 9.859], [13.726, 5.478, 10.559], [5.037, 2.683, 1.764], [3.951, 10.449, 4.015], [8.922, 11.246, 2.886], [12.275, 3.002, 13.353], [10.558, 7.022, 13.094], [2.477, 11.533, 7.799], [1.888, 4.842, 5.371], [6.393, 13.364, 0.301], [11.021, 1.662, 4.996], [0.254, 1.654, 11.38], [14.269, 14.742, 0.011], [7.78, 9.816, 13.657], [7.776, 2.065, 13.786], [9.771, 13.282, 6.816], [10.664, 3.68, 1.31], [4.548, 7.733, 7.479], [13.082, 8.645, 0.965], [13.349, 5.117, 3.138], [1.921, 6.733, 1.535], [5.123, 6.701, 3.67], [2.368, 0.235, 6.39], [10.832, 0.645, 12.686], [7.939, 2.064, 7.524], [3.442, 14.509, 2.885], [13.129, 11.425, 7.829], [6.379, 1.588, 10.825], [8.377, 13.481, 11.613], [6.006, 13.214, 7.379], [8.327, 4.162, 3.989], [10.058, 14.6, 0.937], [7.151, 14.897, 3.964], [11.8, 7.75, 7.069], [4.174, 9.609, 0.409], [11.364, 11.562, 13.943], [4.0, 3.936, 8.911], [7.461, 5.89, 7.158], [3.24, 0.504, 13.947], [7.058, 5.968, 0.054], [13.809, 0.088, 7.665], [14.114, 8.96, 11.912], [8.11, 9.805, 6.754], [12.924, 12.978, 4.017], [6.851, 6.098, 10.986]]}}, "structure_relaxed_by_dft": {"cubic_cell_side_angstrom": 15.068, "positions_angstrom": {"Ge": [[6.068, 4.811, 5.232], [9.122, 5.732, 1.904], [11.852, 13.573, 9.055], [5.842, 10.92, 12.31], [7.353, 2.098, 2.641], [5.3, 7.942, 9.962], [7.967, 7.736, 5.086], [12.73, 13.961, 13.271], [11.179, 6.563, 10.404], [10.253, 10.436, 5.227]], "Si": [[14.465, 6.614, 1.401], [14.507, 5.531, 5.275], [5.354, 2.051, 7.921], [6.063, 3.763, 14.79], [12.596, 10.87, 11.673], [2.621, 6.784, 3.98], [4.322, 14.989, 8.082], [1.485, 12.919, 5.919], [10.887, 14.196, 4.729], [7.761, 14.805, 6.546], [4.791, 15.002, 12.051], [14.18, 7.63, 6.29], [14.204, 13.091, 6.272], [2.441, 9.048, 7.22], [2.708, 11.676, 0.301], [3.813, 9.863, 12.999], [6.18, 13.262, 12.866], [13.465, 1.781, 5.648], [12.844, 7.631, 13.71], [9.311, 13.607, 3.122], [3.853, 13.738, 0.527], [14.601, 1.908, 13.912], [8.984, 1.814, 0.898], [2.285, 12.43, 3.708], [9.359, 11.326, 12.368], [2.181, 8.894, 4.903], [5.403, 4.005, 11.088], [13.235, 3.105, 10.962]], "Te": [[3.193, 14.322, 10.233], [3.145, 7.991, 11.448], [0.721, 11.627, 1.871], [14.43, 5.651, 14.08], [0.048, 1.227, 4.001], [10.71, 7.725, 4.525], [0.918, 3.036, 0.484], [10.517, 10.453, 10.274], [13.315, 3.991, 6.886], [4.059, 4.094, 13.215], [9.733, 4.21, 10.188], [11.489, 2.204, 9.394], [1.97, 11.579, 12.967], [4.65, 2.579, 5.479], [14.773, 9.423, 4.549], [0.567, 7.804, 8.353], [13.877, 13.014, 11.048], [6.422, 10.303, 9.874], [13.693, 5.501, 10.502], [4.989, 2.698, 1.762], [3.947, 10.531, 4.016], [9.044, 11.177, 2.804], [12.268, 3.095, 13.37], [10.536, 7.015, 13.098], [2.496, 11.539, 7.808], [1.844, 4.84, 5.331], [6.341, 13.436, 0.316], [11.021, 1.604, 4.995], [0.225, 1.675, 11.434], [14.268, 14.849, 0.103], [7.824, 9.909, 13.721], [7.75, 2.138, 13.8], [9.76, 13.228, 6.789], [10.67, 3.555, 1.395], [4.638, 7.764, 7.418], [13.014, 8.667, 0.954], [13.362, 5.103, 3.081], [1.891, 6.846, 1.566], [5.117, 6.702, 3.628], [2.355, 0.226, 6.445], [10.884, 0.664, 12.746], [7.948, 2.051, 7.512], [3.382, 14.567, 2.867], [13.153, 11.46, 7.889], [6.401, 1.593, 10.792], [8.406, 13.553, 11.661], [6.02, 13.233, 7.436], [8.325, 4.115, 4.021], [9.961, 14.543, 0.877], [7.136, 14.797, 3.96], [11.803, 7.787, 7.12], [4.233, 9.649, 0.419], [11.455, 11.592, 13.926], [4.028, 3.955, 8.968], [7.504, 5.912, 7.104], [3.209, 0.523, 13.942], [7.122, 5.979, 0.141], [13.804, 0.105, 7.678], [14.139, 8.951, 11.916], [8.085, 9.799, 6.69], [12.916, 12.902, 4.085], [6.959, 6.082, 11.037]]}}, "run_times": ["melt and quench on a learned NEP in LAMMPS, and an anneal on PET-MAD-S 1.6, 6 runs (100 atoms): 767 to 1,179 s each on 4 vCPUs (AMD EPYC).", "r²SCAN+rVV10 relaxation in VASP, 6 runs (100 atoms): 454 to 1,273 s each on 16 vCPUs (AMD EPYC, Intel Xeon).", "r²SCAN response to a field in VASP, 4 runs (100 atoms): 2,066 to 5,151 s each on 16 vCPUs (AMD EPYC).", "r²SCAN+rVV10 force constants in VASP, 4 runs (100 atoms): 540 to 750 s each on 16 vCPUs (AMD EPYC).", "r²SCAN+rVV10 elastic constants in VASP, 6 runs (100 atoms): 939 to 2,079 s each on 16 vCPUs (AMD EPYC, Intel Xeon).", "HSE06 levels in VASP, 4 runs (100 atoms): 169 to 194 s each on 16 vCPUs (AMD EPYC, Intel Xeon).", "r²SCAN optical spectrum in VASP, 4 runs (100 atoms): 438 to 764 s each on 16 vCPUs (AMD EPYC, Intel Xeon)."]}